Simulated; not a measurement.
{"formula": "RbNa2PuF6", "space_group": "R3", "property": "magnetic ground state among collinear orders", "method": {"name": "r²SCAN+U (U = 1 eV on Pu)", "program": "dft", "known_error": "Our tests don't give its error for the magnetic order of a compound of Np or Pu, and it can choose the wrong order, or give one to a crystal that really has none."}, "notes": ["The moments are spins alone, and a site's is that within a sphere whose radius is about 0.4 of its atom's shortest bond.", "The values with spin–orbit coupling rest on a further run, with no atom moved and the spins started along c. All the others leave it out. A small change in an actinide's spin doesn't show that the coupling matters little.", "The moments on plutonium are the spins alone, without the orbital moment, which opposes the spin and is usually as large or larger. The real moments on plutonium, and their order, may be quite different, or they may vanish. With five 5f electrons plutonium's real moment is about 1 μB at most, and with six it is zero, so a larger spin here doesn't mean a larger real moment.", "With spin–orbit coupling a gap in r²SCAN+U is usually too narrow, so it needn't be nearer the real one than the gap without."], "caution": "Some of these results are doubtful; see the notes after them.", "structure": {"cell": {"a": 6.078, "c": 15.576}, "sites": [["Rb", "3a", 0, 0, 0], ["Na", "3a", 0, 0, 0.2265], ["Na", "3a", 0, 0, 0.7369], ["Pu", "3a", 0, 0, 0.524], ["F", "9b", 0.0261, 0.338, 0.8071], ["F", "9b", 0.1202, 0.7542, 0.2949]], "relaxed_in": "r²SCAN+U (U = 1 eV on Pu)", "starting_structure": "a calculated one from the Alexandria database"}, "values": {"magnetic_order": "ferromagnetic", "kind_of_order_is_decided_in_this_method": false, "net_moment_μB_per_formula_unit": 5.0, "magnetisation_T": 0.35, "site_moments_μB": {"Pu": 4.37}, "with_spin_orbit": {"sizes_of_spin_moments_μB": {"Pu": 4.22}, "net_spin_moment_μB_per_formula_unit": 4.86}, "without_it_on_the_same_k_points": {"sizes_of_spin_moments_μB": {"Pu": 4.37}, "net_spin_moment_μB_per_formula_unit": 5.0}, "list_of_orders": [{"order": "parallel spins", "energy_meV_per_magnetic_atom": 0}, {"order": "spins opposed in 2/3 of the Pu–Pu pairs at 6.08 Å, none at 6.25 Å and all at 6.30 Å", "energy_meV_per_magnetic_atom": 0.1}, {"order": "spins opposed in 2/3 of the Pu–Pu pairs at 6.08 Å, half at 6.25 Å and none at 6.30 Å", "energy_meV_per_magnetic_atom": 0.1}, {"order": "spins opposed in none of the Pu–Pu pairs at 6.08 Å, all at 6.25 Å and all at 6.30 Å", "energy_meV_per_magnetic_atom": 0.1}]}, "ground_state": {"method": "r²SCAN+U", "program": "dft", "energy_above_hull_meV_per_atom": 69}, "notes_on_the_results": {"notes": ["By their coarse meshes of k-points, the list's energies can be several meV off.", "The lowest orders that were compared lie within 1 meV per magnetic atom of each other, so in this method the crystal would order only below about 10 K, if at all, unless other pairs of spins couple more strongly.", "The magnetic order is undecided, since the lowest states are too close to rank with confidence. One of them has opposed spins and no net moment, and the values are for another.", "This is the lowest state found from eight collinear starts. The list's distances and energies, per Pu, are from rougher runs with fewer k-points, on the structure relaxed from parallel spins. With the full k-points, and relaxed only where that promised a gain, the best other state lies 0.2 meV per Pu higher. The list leaves out further states, from +0.1 up.", "An order of the f orbitals strains the crystal by up to 0.6% and shifts atoms by up to 0.06 Å, which is averaged out in the structure that is given. Before that averaging, Pu has 6 F at 2.28 to 2.33 Å.", "The electrons with a U may settle in several states, and this is the lowest that a search found in this cell. The orbitals with a U have less symmetry than the starting structure, and the atoms were free to follow. A run that starts from free atoms' orbitals, with high parallel spins, ends instead in another insulating state. That lies 9 meV per atom above the lowest state that a search of the orbitals finds, with both on a starting guess that a learned potential had relaxed and DFT hadn't."]}}